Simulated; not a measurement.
{"property": "capture of carriers at a defect's level", "host": "wurtzite AlN", "formula": "AlN", "space_group": "P6_3mc", "defect": "Ga on a site of Al next to Si on a site of Al", "symbol": "Ga_Al–Si_Al", "level": "(0/-1)", "series": ["Capture at the levels of Ga_Al–Si_Al in wurtzite AlN", "Capture at the (0/-1) level of Ga_Al in wurtzite AlN, alone and with a neighbouring defect", "Capture at the (0/-1) level of Si_Al in wurtzite AlN, alone and with a neighbouring defect"], "method": "Every value is calculated by DFT, and not measured, in our plane-wave PAW DFT code. Each is under its method's name: the screened hybrid HSE06; DD-r²SCAN, which is r²SCAN with a share of 1/ε∞ = 0.236 of unscreened exact exchange; the middle-range hybrid HISS; or plain r²SCAN, whose gap is too narrow. The cell has 160 sites, on r²SCAN's lattice, with one mean-value k-point and smooth cutoffs centred on 480 eV (HSE06 and HISS) and 510 eV (DD-r²SCAN and r²SCAN). Each charge's start came from a search of many sites, shapes and spins in r²SCAN and HSE06, on an earlier build. HSE06 relaxed those starts. To find two states that a downhill path joins, one charge's structure is then given the other charge and relaxed. Each method relaxed both states at those spins, and followed each along the line through the minima, with closed shells kept unpolarised. Lower electronic states were searched for at both minima's structures, and not at the other points. The points take a looser SCF tolerance than the default, which moved a test's energy by under 0.2 meV. Where the carrier leaves its orbital on the defect, the difference of the two curves is extended as a straight line. Levels have Kumagai and Oba's correction (Phys. Rev. B 89, 195205), and count from that method's own band edges. The ions beyond the cell are added, as a second vibration that a point charge displaces, to the relaxation energies, Huang–Rhys factors, light, barriers and cross-sections. Cross-sections follow Alkauskas, Yan and Van de Walle (Phys. Rev. B 90, 075202), on each method's anharmonic curves. All take HSE06's electron–phonon coupling with the bands within 26 meV of the edge, uncorrected for the cell's charge, and a point charge's Sommerfeld factor at HSE06's harmonic mean mass. That analysis is by our own code. There is no spin–orbit coupling, dispersion term, vibrational entropy or narrowing of the gap by vibrations.", "lab_check": {"result": "This kind missed most of the marks that were set before it was compared with measurements. Only its levels passed. The figures are HSE06's, mostly for Si, Ge and GaN, and no gate oxide or silicon nitride was checked.", "levels": "Passed in HSE06 and DD-r²SCAN, and missed in the other two. 55 of 57 were found, and missed by 0.13 eV on average (10% of the gap), and by up to 0.67. DD-r²SCAN's missed by 0.13, HISS's by 0.18 and r²SCAN's by 0.28. Differences within a host missed by 0.14 eV, which is 90% of their mean size, though those over 0.2 eV had the right sign in 93% of pairs. The only three in oxides (Ga₂O₃ and ZnO) were all about 0.4 eV too shallow (34 to 71% of their depth). HSE06's gaps of GaN and AlN are 8% too narrow, and the other hybrids' 5 to 16% too wide. Oxides' gaps may be further off.", "relaxation_energies": "Missed. 20 were too large by 0.17 eV on average (53% of the measured mean), as an offset and not a factor, and the other hybrids' were larger still. In GaN about 0.07 eV of that comes from how the measured ones are defined. Changes within a host were good to 28%, and those over 0.1 eV had the right sign in 96% of pairs. Ten phonon energies were 37% too low, largely as they leave out the ions beyond the cell.", "light": "Missed. All 16 energies were too low, by 0.45 eV on average (17%; DD-r²SCAN's missed by 12% and HISS's by 11%) and by up to 1.3 in ZnO, though changes over 0.2 eV within a host all had the right sign. Ten widths in GaN were within 11% on average, but their order was unreliable.", "cross_sections": "Missed badly. 30 of 44 got a value. The 16 that release under three times their relaxation energy were off by a median factor of 10, and by up to 10⁵. The other 14 were off by a median factor of about 6,000, and by up to 10¹⁰ or more, nearly all too low, as were all 7 at attractive centres.", "barriers": "Missed. The cross-sections' own had a value for only 11, which missed by 0.02 eV on average, or as much as their size. Of the 16 classical barriers on the curves, 8 were under 0.1 eV, and the rest were 0.12 to 2.3 eV. So a high barrier or a small cross-section here doesn't show that the real capture is slow."}, "known_error": "A random sample, of 69 levels of 25 defects, was repeated in HSE06 in a cell about twice as large, at one k-point. In gaps over 2 eV the levels moved by 0.3% of the gap on average, the relaxation energies by 1.5% of their mean and the barriers by 5% of theirs. In narrower gaps those were 1.3%, 7% and 27%, the last mostly in a few cases. Cross-sections typically moved under twofold, but at worst by over 10⁵ (in Ge). By the later, fuller set of those repeats, about one in nine distances between the minima, and one in seven Huang–Rhys factors, moved by 10% or more. Searching 26 crossings in all coordinates changed their barriers by about 20% of their mean, and lowered 5 by over 0.1 eV. In a small cell, VASP's HSE06 repeated 172 sums of the two relaxation energies to 0.3% of their mean in the wider gaps, and to 0.5% in the narrower. In one more it ended in another electronic state, and was 55% higher. A barrier that rests on an extended curve is rough. Searching 61 defects again, with three times the random moves, found a lower state at 7 of their 183 stable charges (4%).", "definitions": "Q is the mass-weighted distance along the straight line from the higher charge's minimum (x = 0) to the lower's (x = 1). A charge's relaxation energy is its energy at the other's structure above its own minimum. Its phonon energy is from the cell's curvature along Q about that minimum, and its Huang–Rhys factor counts the phonons in its relaxation. A barrier on the curves is the least classical energy at which the two states meet, with the carrier at its band's edge. Tunnelling or a crossing off the line can make a real activation energy far lower, and a repulsive centre's field adds to it. Marcus's is (released − λ)²/4λ, for the mean relaxation energy λ, where the two are within twofold. A capture is inverted if it releases more than the final charge's relaxation energy. Light's energies are vertical ones, between the level and that band's edge. They're given where they lie in the gap and both charges keep the carrier on the defect, and don't show that it glows. A width is at half height, for a Gaussian. It takes one vibration along the line for all those in the cell, and so is narrower than they would give wherever soft and stiff ones both take part. A cross-section is for direct capture by many phonons alone, into one final structure, and is the coefficient over √(3kT/m), with the density-of-states mass. It leaves out capture through excited or hydrogen-like states, other vibrations, Auger capture and light, so a real one can be far larger. The carrier is taken to be in its band, though many oxides trap holes by themselves. A host's atom between the sites, with an empty site beside it, has sometimes just swung aside by about 1 Å, with its bonds whole. A small v is a vacancy.", "notes_with_values_in_HSE06_unless_they_name_another_method": ["Some of these results are doubtful; see the notes after them."], "band_gap_eV": {"HSE06": 5.59, "DD-r²SCAN": 6.65, "HISS": 6.62, "r²SCAN": 4.91}, "level_above_valence_band_eV": {"HSE06": 5.15, "DD-r²SCAN": 5.8, "HISS": 5.75, "r²SCAN": 4.62}, "distance_between_the_minima_u½Å": {"HSE06": 3.79, "DD-r²SCAN": 3.98, "HISS": 3.99, "r²SCAN": 3.81}, "longest_move_of_an_atom_Å": {"HSE06": 0.66, "DD-r²SCAN": 0.69, "HISS": 0.7, "r²SCAN": 0.66}, "part_of_each_relaxation_energy_from_ions_beyond_the_cell_eV": 0.2, "states": [{"charge": 0, "net_spin_μB": 1, "structure_in_HSE06": "One Ga lies on a 4-fold site of Al, with 4 N at 1.97 to 2.09 Å. One Si lies on a 4-fold site of Al, with 4 N at 1.72 to 1.79 Å. Those two atoms are 3.16 Å apart.", "relaxation_energy_eV": {"HSE06": 1.52, "DD-r²SCAN": 1.6, "HISS": 1.63, "r²SCAN": 1.49}, "phonon_energy_meV": {"HSE06": 40, "DD-r²SCAN": 42, "HISS": 43, "r²SCAN": 39}, "Huang_Rhys_factor": {"HSE06": 35.0, "DD-r²SCAN": 35.0, "HISS": 35.0, "r²SCAN": 34.0}}, {"charge": -1, "net_spin_μB": 0, "structure_in_HSE06": "One Ga lies on a 4-fold site of Al, with 4 N at 2.07 to 2.64 Å. One Si lies on a 4-fold site of Al, with 4 N at 1.68 to 1.80 Å. Those two atoms are 3.19 Å apart. Of the host's other atoms, these have drawn together: N–Al from 3.08 to 2.00 Å.", "relaxation_is_a_rough_one_from_an_extended_curve_in": "HSE06 and r²SCAN", "relaxation_energy_eV": {"HSE06": 1.33, "DD-r²SCAN": 1.44, "HISS": 1.57, "r²SCAN": 1.24}, "phonon_energy_meV": {"HSE06": 49, "DD-r²SCAN": 51, "HISS": 53, "r²SCAN": 48}, "Huang_Rhys_factor": {"HSE06": 25.0, "DD-r²SCAN": 26.0, "HISS": 28.0, "r²SCAN": 24.0}}], "electron_capture": {"reaction": "Ga_Al–Si_Al(0) + e⁻ → Ga_Al–Si_Al(-1)", "centre": "neutral", "energy_released_eV": {"HSE06": 0.44, "DD-r²SCAN": 0.85, "HISS": 0.87, "r²SCAN": 0.28}, "Marcus's_barrier_eV": {"HSE06": 0.17, "DD-r²SCAN": 0.07, "HISS": 0.08, "r²SCAN": 0.22}, "absorbed_light_that_frees_the_carrier_eV": {"HSE06": 1.96, "DD-r²SCAN": 2.45, "HISS": 2.5, "r²SCAN": 1.77}, "direct_multiphonon_cross_section_at_300_K_cm²": {"HSE06": 8.3e-18, "DD-r²SCAN": 8.5e-16, "HISS": 2.4e-16, "r²SCAN": 8.2e-19}, "its_range_among_the_hybrids_in_decades": 2.0, "in_HSE06": {"coupling_eV_per_u½Å": 0.11, "coupling_taken_at": "Ga_Al–Si_Al(-1)", "Sommerfeld_factor_at_300_K": 1.0, "coefficient_at_300_K_cm³_per_s": 1.8e-10, "cross_section_cm²": {"150 K": 1.3e-20, "450 K": 1.1e-16}, "its_activation_energy_near_300_K_eV": 0.19}}, "hole_capture": {"reaction": "Ga_Al–Si_Al(-1) + h⁺ → Ga_Al–Si_Al(0)", "centre": "attractive", "energy_released_eV": {"HSE06": 5.15, "DD-r²SCAN": 5.8, "HISS": 5.75, "r²SCAN": 4.62}, "barrier_on_the_curves_eV": {"HSE06": "over 2.5", "DD-r²SCAN": "over 2.5", "HISS": "over 2.5", "r²SCAN": "over 2.5"}, "Marcus's_barrier_eV": {"HSE06": 2.45, "DD-r²SCAN": "over 2.5", "HISS": "over 2.5", "r²SCAN": 1.95}, "emitted_light_eV": {"HSE06": 3.64, "DD-r²SCAN": 4.2, "HISS": 4.11, "r²SCAN": 3.14}, "its_width_at_0_K_eV": {"HSE06": 0.53, "DD-r²SCAN": 0.53, "HISS": 0.53, "r²SCAN": 0.52}, "doubts_on_the_cross_section": "In HSE06 the capture releases over three times its relaxation energy, where one vibration gives far too little, and other routes usually take over. An attractive centre often captures much faster through its hydrogen-like states.", "direct_multiphonon_cross_section_at_300_K_cm²": {"HSE06": "under 1e-24", "DD-r²SCAN": "under 1e-24", "HISS": "under 1e-24", "r²SCAN": "under 1e-24"}, "in_HSE06": {"coupling_eV_per_u½Å": 0.026, "coupling_taken_at": "Ga_Al–Si_Al(-1)", "Sommerfeld_factor_at_300_K": 16.0}}, "agreement_between_methods": {"the_level_lies": {"in the gap's upper half": "HSE06, DD-r²SCAN, HISS and r²SCAN"}, "the_lower_barrier_on_the_curves_is": {"the electron's": "HSE06, DD-r²SCAN, HISS and r²SCAN"}, "the_electron's_capture_is": {"not inverted": "HSE06, DD-r²SCAN, HISS and r²SCAN"}, "the_hole's_capture_is": {"inverted": "HSE06, DD-r²SCAN, HISS and r²SCAN"}, "range_of_λ_among_the_hybrids_as_percent_of_its_mean": 12}, "atoms_in_HSE06": {"orbital_that_takes_the_carrier": "By Löwdin's projections at x = 0.5 and one k-point, which can make like atoms differ, it has 31% on Ga1 (mostly s), 15% on N6 (mostly p) and 11% on N1 (mostly p), and 4% on the half of the atoms that is furthest from the defect.", "bonds_and_near_distances_that_change_most_Å_from_0_to_-1": ["N6–Al3 2.889 → 2.001", "N6–Ga1 2.006 → 2.638", "Al3–N9 1.912 → 2.083", "N5–Ga1 1.970 → 2.068", "Al2–N8 1.903 → 2.000", "N1–Ga1 2.089 → 2.175"], "columns": "atom | place at x = 0, in Å from the defect's middle | move to x = 1, in Å | moments at x = 0 and 1, in μB | Bader charges likewise", "nearest_atoms": ["Ga1 | 0.80 0.36 1.31 | -0.16 0.08 0.03 | 0.21 0.00 | 1.26 0.61", "Si1 | -0.80 -0.36 -1.31 | -0.02 -0.04 -0.05 | 0.02 0.00 | 3.13 3.13", "N1 | -0.93 -0.38 0.40 | -0.09 -0.13 -0.10 | 0.11 0.00 | -2.35 -2.38", "N2 | -2.24 0.50 -1.89 | -0.01 -0.01 -0.03 | 0.01 0.00 | -2.47 -2.47", "N3 | -0.75 -2.05 -1.87 | 0.01 -0.03 -0.05 | 0.00 0.00 | -2.46 -2.47", "N4 | 0.69 0.47 -1.84 | -0.01 0.00 -0.02 | 0.00 0.00 | -2.46 -2.46", "N5 | 2.47 -0.37 0.57 | -0.08 0.00 0.03 | 0.07 0.00 | -2.31 -2.32", "N6 | 0.83 0.58 3.31 | 0.09 0.02 0.66 | 0.09 0.00 | -2.31 -2.47", "N7 | 0.79 2.29 0.66 | 0.01 0.07 -0.06 | 0.00 0.00 | -2.30 -2.32", "Al1 | -0.68 -2.09 1.25 | -0.07 -0.04 -0.03 | 0.10 0.00 | 2.45 2.48", "Al2 | -0.73 -0.36 3.74 | 0.07 0.05 -0.07 | 0.03 0.00 | 2.48 2.46", "N8 | -0.76 -0.36 5.64 | -0.06 -0.04 0.01 | 0.00 0.00 | -2.48 -2.47", "Al3 | 0.81 0.55 6.20 | 0.02 0.00 -0.23 | 0.01 0.00 | 2.48 2.50", "N9 | 0.81 0.55 8.11 | 0.01 -0.01 -0.06 | 0.00 0.00 | -2.48 -2.47"]}, "curves_in_HSE06": {"columns": "x | Q in u½Å | the cell's energy in eV above its own minimum, of Ga_Al–Si_Al(0) | of Ga_Al–Si_Al(-1). Brackets mark a point that the curve leaves out, as one charge's electrons are changing their state there or before it, and a dash one that wasn't obtained.", "points": ["-0.69 | -2.61 | 2.652 | (4.035)", "-0.54 | -2.06 | 1.444 | (2.816)", "-0.39 | -1.48 | 0.633 | (1.976)", "-0.27 | -1.03 | 0.270 | (1.570)", "0.00 | 0.00 | 0.000 | (1.084)", "0.17 | 0.63 | 0.059 | 0.900", "0.33 | 1.26 | 0.194 | 0.708", "0.50 | 1.89 | 0.372 | 0.492", "0.67 | 2.52 | 0.599 | 0.271", "0.83 | 3.16 | 0.897 | 0.084", "1.00 | 3.79 | 1.316 | 0.000", "1.23 | 4.65 | 2.271 | 0.275", "1.32 | 5.01 | 2.905 | 0.639", "1.44 | 5.47 | 4.051 | 1.464", "1.55 | 5.86 | 5.524 | 2.678"]}, "host_crystal": {"primitive_cell_Å": ["3.1071 0.0000 0.0000", "-1.5536 2.6908 0.0000", "0.0000 0.0000 4.9789"], "supercell_matrix": [[-4, 0, 0], [1, -2, 2], [2, 5, 0]], "nearest_image_Å": 12.4, "means_over_directions_in_r²SCAN": {"optical_permittivity": 4.24, "static_permittivity": 8.23, "mean_longitudinal_optical_phonon_meV": 113}, "masses_of_one_band_and_valley_in_HSE06": {"electron": {"density_of_states": 0.3, "harmonic_mean": 0.3}, "hole": {"density_of_states": 1.6, "harmonic_mean": 0.64}}}, "notes_on_the_results": {"notes_with_values_in_HSE06_unless_they_name_another_method": ["This Ga_Al–Si_Al(0) lies 0.03 eV above the lowest that was found at that charge. The level between the two charges' lowest states is at 5.18 eV from the valence band's edge.", "Ga_Al–Si_Al(0) is never the lowest charge (a negative U), by at least 0.23 eV: +1 and -1 are equal at 5.41 eV from the valence band's edge.", "In HSE06, DD-r²SCAN, HISS and r²SCAN an atom moves by over 0.6 Å, so one straight vibration describes the change only roughly."]}, "run_times": ["HSE06 relaxation and search for lower electronic states in our DFT code, 3 runs (160 atoms): 17 to 33 s each on one H100.", "HSE06 in our DFT code: both charges' relaxations, the points of both curves, and the searches for lower electronic states (160 atoms): 135 s on one H100.", "HSE06 relaxation of the perfect supercell, and band edges in the primitive cell, in our DFT code (160 atoms): 16 s on one H200.", "HSE06 electron–phonon couplings with the band edges in our DFT code (160 atoms): 89 s on one H100.", "DD-r²SCAN in our DFT code: both charges' relaxations, the points of both curves, and the searches for lower electronic states (160 atoms): 177 s on one H100.", "DD-r²SCAN relaxation of the perfect supercell, and band edges in the primitive cell, in our DFT code (160 atoms): 17 s on one H200.", "HISS in our DFT code: both charges' relaxations, the points of both curves, and the searches for lower electronic states (160 atoms): 245 s on one H100.", "HISS relaxation of the perfect supercell, and band edges in the primitive cell, in our DFT code (160 atoms): 34 s on one H200.", "r²SCAN in our DFT code: both charges' relaxations, the points of both curves, and the searches for lower electronic states (160 atoms): 638 s on 32 vCPUs (AMD EPYC 9755).", "r²SCAN relaxation of the perfect supercell, and band edges in the primitive cell, in our DFT code (160 atoms): 12 s on one H200."]}